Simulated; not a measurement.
{"formula": "BaIBr", "space_group": "Pnma", "property": "phonon spectrum", "method": {"name": "harmonic phonons by finite displacements in r²SCAN+rVV10", "program": "The DFT code for the forces and phonopy 4.13 for the interpolation, with our own scripts for the force constants and sums", "known_error": "In our tests of r²SCAN on insulators without moments, the highest optical frequency at Γ, without any longitudinal shift, was typically 1.3% from the measured one (91 crystals) and the entropy at 298 K 1.2% (62), with nine in ten within about 6 and 4%, but one soft polar mode was 30% too low."}, "notes": ["The force constants are from frozen waves at 8 distinct wavevectors, on a superlattice that is at least 10 Å across.", "The LO–TO splitting is from Born charges and ε∞ found by perturbation theory with r²SCAN.", "The optical frequencies at Γ are without the shift of the longitudinal modes.", "The sums over the modes are given whether or not the crystal survives to each temperature, and leave out anharmonicity and thermal expansion.", "An instability between the calculated wavevectors could be missed, as could a weak one to a uniform strain.", "The Debye temperature is that of a Debye spectrum with the same mean frequency, and can lie far from the usual one, which rests on the sound waves.", "The dispersion's lines are in the reciprocal axes of the conventional cell, and run from Γ up to the wave that doubles the primitive cell. A point with * is interpolated, which is least sure for the lowest branches, and can make a real mode imaginary. At ζ = 0 the longitudinal modes have their shift for that direction.", "Wavevectors q are in the reciprocal axes of the conventional cell.", "The values leave out spin–orbit coupling.", "The remaining notes are on the crystal's structure and ground state.", "The gap of a halide in r²SCAN+rVV10 is typically 25 to 35% too narrow, by our tests.", "With spin–orbit coupling a gap in r²SCAN+rVV10 is usually too narrow, so it needn't be nearer the real one than the gap without."], "structure": {"cell": {"a": 8.691, "b": 5.059, "c": 10.067}, "sites": [["Ba", "4c", 0.2298, 0.25, 0.1252], ["I", "4c", 0.4716, 0.25, 0.8303], ["Br", "4c", 0.3561, 0.25, 0.4341]], "relaxed_in": "r²SCAN+rVV10", "starting_structure": "a calculated one from the Materials Project"}, "values": {"has_imaginary_modes": false, "highest_frequency_cm-1": 154, "optical_frequencies_at_gamma_cm-1": [48, 49, 52, 54, 55, 57, 58, 64, 67, 68, 71, 72, 73, 76, 77, 78, 81, 85, 88, 88, 101, 102, 104, 106, 107, 109, 111, 118, 119, 120, 120, 124, 127], "highest_longitudinal_frequency_at_gamma_cm-1": 154, "frequencies_at_zone_boundary_cm-1": {"q = (0, 0, 1/2)": [27, 27, 29, 29, 49, 49, 56, 56, 63, 63, 67, 67, 68, 68, 71, 71, 75, 75, 78, 78, 90, 90, 92, 92, 105, 105, 108, 108, 108, 108, 118, 118, 119, 119, 145, 145], "q = (1/2, 0, 0)": [30, 30, 35, 35, 50, 50, 52, 52, 54, 54, 61, 61, 67, 67, 69, 69, 74, 74, 78, 78, 86, 86, 104, 104, 110, 110, 110, 110, 115, 115, 118, 118, 120, 120, 133, 133], "q = (1/2, 0, 1/2)": [39, 39, 42, 42, 43, 43, 44, 44, 64, 64, 68, 68, 72, 72, 72, 72, 72, 72, 72, 72, 79, 79, 92, 92, 109, 109, 110, 110, 111, 111, 118, 118, 130, 130, 135, 135], "q = (0, 1/2, 1/2)": [45, 45, 53, 53, 56, 56, 58, 58, 58, 58, 61, 61, 66, 66, 68, 68, 73, 73, 75, 75, 80, 80, 100, 100, 101, 101, 106, 106, 115, 115, 118, 118, 121, 121, 124, 124], "q = (1/2, 1/2, 0)": [47, 47, 47, 47, 56, 56, 56, 56, 62, 62, 62, 62, 67, 67, 67, 67, 77, 77, 77, 77, 90, 90, 90, 90, 101, 101, 101, 101, 117, 117, 117, 117, 122, 122, 122, 122], "q = (1/2, 1/2, 1/2)": [47, 47, 47, 47, 52, 52, 52, 52, 60, 60, 60, 60, 66, 66, 66, 66, 78, 78, 78, 78, 95, 95, 95, 95, 100, 100, 100, 100, 117, 117, 117, 117, 122, 122, 122, 122], "q = (0, 1/2, 0)": [49, 49, 51, 51, 56, 56, 56, 56, 59, 59, 63, 63, 65, 65, 67, 67, 69, 69, 79, 79, 86, 86, 93, 93, 99, 99, 103, 103, 117, 117, 120, 120, 121, 121, 124, 124]}, "dispersion_cm-1": {"(ζ, 0, 0)": {"ζ = 0": [0, 0, 0, 48, 49, 52, 54, 55, 57, 58, 64, 67, 68, 71, 72, 73, 76, 77, 78, 85, 85, 88, 94, 102, 104, 106, 107, 109, 111, 118, 119, 119, 120, 120, 124, 143], "ζ = 1/4*": [16, 18, 28, 42, 48, 50, 52, 52, 52, 61, 64, 68, 69, 69, 70, 72, 74, 76, 77, 80, 85, 88, 98, 100, 107, 108, 109, 111, 115, 117, 118, 118, 119, 121, 126, 140], "ζ = 1/2": [30, 30, 35, 35, 50, 50, 52, 52, 54, 54, 61, 61, 67, 67, 69, 69, 74, 74, 78, 78, 86, 86, 104, 104, 110, 110, 110, 110, 115, 115, 118, 118, 120, 120, 133, 133]}, "(0, ζ, 0)": {"ζ = 0": [0, 0, 0, 48, 49, 52, 54, 55, 57, 58, 64, 67, 68, 71, 72, 73, 76, 77, 81, 85, 88, 88, 88, 101, 102, 104, 106, 107, 111, 118, 119, 120, 120, 124, 127, 144], "ζ = 1/4*": [29, 30, 43, 49, 52, 56, 58, 58, 61, 62, 63, 66, 67, 68, 71, 72, 73, 75, 78, 80, 83, 85, 86, 100, 101, 102, 104, 107, 116, 116, 117, 121, 121, 122, 122, 138], "ζ = 1/2": [49, 49, 51, 51, 56, 56, 56, 56, 59, 59, 63, 63, 65, 65, 67, 67, 69, 69, 79, 79, 86, 86, 93, 93, 99, 99, 103, 103, 117, 117, 120, 120, 121, 121, 124, 124]}, "(0, 0, ζ)": {"ζ = 0": [0, 0, 0, 48, 49, 52, 55, 55, 57, 58, 64, 67, 68, 71, 72, 76, 77, 78, 78, 81, 88, 88, 91, 101, 104, 106, 106, 107, 109, 111, 118, 119, 120, 120, 127, 154], "ζ = 1/4*": [14, 15, 25, 41, 42, 54, 55, 56, 59, 65, 65, 67, 69, 70, 70, 71, 76, 77, 79, 82, 83, 89, 91, 99, 106, 106, 106, 107, 109, 110, 116, 118, 119, 120, 135, 151], "ζ = 1/2": [27, 27, 29, 29, 49, 49, 56, 56, 63, 63, 67, 67, 68, 68, 71, 71, 75, 75, 78, 78, 90, 90, 92, 92, 105, 105, 108, 108, 108, 108, 118, 118, 119, 119, 145, 145]}}, "density_of_states": {"bin_width_cm-1": 10, "percent_of_modes": [0, 0, 1, 3, 7, 11, 18, 14, 7, 5, 10, 11, 9, 2, 1, 0]}, "mean_frequency_cm-1": 82, "mean_frequency_by_element_cm-1": {"Ba": 78, "I": 68, "Br": 99}, "debye_temperature_of_the_mean_frequency_K": 157, "widest_gap_cm-1": 0, "zero_point_energy_meV_per_atom": 15.2, "vibrational_free_energy_meV_per_atom": {"50 K": 13, "100 K": 4, "200 K": -30, "298 K": -76, "600 K": -263, "1000 K": -571}, "vibrational_entropy_J_per_K_mol_atoms": {"50 K": 10.6, "100 K": 24.1, "200 K": 40.3, "298 K": 50.0, "600 K": 67.3, "1000 K": 80.0}, "isochoric_heat_capacity_J_per_K_mol_atoms": {"50 K": 16.0, "100 K": 22.0, "200 K": 24.2, "298 K": 24.6, "600 K": 24.9, "1000 K": 24.9}, "isochoric_specific_heat_at_298_K_J_per_g_K": 0.214, "mean_on_site_force_constant_N_per_m": {"Ba": 56, "I": 37, "Br": 50}, "rms_displacement_along_one_axis_at_298_K_Å": {"Ba": 0.123, "I": 0.131, "Br": 0.126}, "rms_displacement_along_one_axis_at_0_K_Å": {"Ba": 0.043, "I": 0.046, "Br": 0.049}, "rms_displacement_by_axis_at_298_K_Å": {"Ba": {"a": 0.123, "b": 0.12, "c": 0.125}, "I": {"a": 0.129, "b": 0.132, "c": 0.131}, "Br": {"a": 0.128, "b": 0.127, "c": 0.122}}}, "ground_state": {"method": "r²SCAN+rVV10", "program": "dft", "energy_above_hull_meV_per_atom": 0, "magnetic_order": "none"}, "notes_on_the_results": {"notes": ["The zone's boundary is listed only where a wave doubles the cell. The softest mode there has 41% of its kinetic energy on Ba, 37% on I and 22% on Br, and moves the atoms mostly along a.", "The spectrum has no gap wider than 6 cm⁻¹."]}, "run_times": {"this_property": ["r²SCAN+rVV10 single point, 13 runs (12 atoms, 32 k-points): 18 to 41 s each on 4 vCPUs (Intel Xeon), summing to 6.7 min.", "r²SCAN+rVV10 single point, 38 runs (24 atoms, 16 k-points): 11 to 34 s each on 16 vCPUs (Intel Xeon), summing to 15 min.", "r²SCAN DFPT permittivity and Born charges with their ground state (12 atoms, 24 k-points, further k-points of its own for the field's response): 32 s on 4 vCPUs (Intel Xeon 6975P-C).", "phonopy, phonon spectrum and thermal properties from given force constants (12 atoms): 2 s on 4 vCPUs (AMD EPYC).", "phonopy, phonon density of states from given force constants (12 atoms): 2 s on 4 vCPUs (AMD EPYC).", "phonopy, phonon dispersion from given force constants (12 atoms): 1 s on 4 vCPUs (AMD EPYC).", "Together these used 4.4 vCPU-hours."]}}